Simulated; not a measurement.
{"formula": "Tl2PbSn", "space_group": "P4mm", "property": "band gap", "method": {"name": "HSE06, without phonons or spin–orbit coupling", "program": "dft", "known_error": "In our tests HSE06 closed several narrow gaps, of up to 0.3 eV, and an optical one of 0.75 eV. A zero can also be false where the real crystal has a lower symmetry."}, "caution": "The crystal's structure or ground state is in some doubt; see the notes after the results.", "structure": {"cell": {"a": 3.429, "c": 9.926}, "sites": [["Tl", "1a", 0, 0, 0], ["Tl", "1b", 0.5, 0.5, 0.2598], ["Pb", "1a", 0, 0, 0.5184], ["Sn", "1b", 0.5, 0.5, 0.754]], "relaxed_in": "r²SCAN+rVV10", "starting_structure": "a calculated one, made by putting other elements into a structure from the Materials Project or the Crystallography Open Database and relaxing it with the learned potential PET-OMat"}, "values": {"band_gap_eV": 0.0, "band_gap_with_spin_orbit_eV": null}, "ground_state": {"method": "r²SCAN+rVV10", "program": "dft", "energy_above_hull_meV_per_atom": 42, "band_gap_eV": 0.0, "band_gap_with_spin_orbit_eV": 0.0, "magnetic_order": "none"}, "notes_on_the_results": {"notes": ["HSE06 with spin–orbit coupling wasn't run, since so plain a metal would have no gap with it either.", "The remaining notes are on the crystal's structure and ground state.", "The crystal's strongest bonds, judged by their lengths, formed layers before its relaxation, and now form a three-dimensional network."]}, "run_times": {"this_property": ["HSE06 single point with band energies (4 atoms, 128 k-points, bands at 4 k-points): 18 s on 16 vCPUs (Intel Xeon)."]}}